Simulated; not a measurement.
{"formula": "BiMn4Se8", "space_group": "R-3m", "property": "orbital make-up of the electronic states", "method": {"name": "r²SCAN+rVV10, with Löwdin's projections of the states", "program": "our DFT code", "known_error": "In our tests on 61 crystals, our DFT code and VASP agreed within 0.05 eV on a centre and 1 point on a share nine times in ten, but another choice of orbitals often changes a share by 10 to 60% of itself, and typically moves a centre by 0.1 eV, or by 0.3 for an early metal's d and 0.7 for a metal's p."}, "notes": ["Our DFT code projects the states on free atoms' orbitals, made orthogonal by Löwdin's method, and our own script averages over energy, so counts and shares are approximate.", "A shell's centre is the mean energy of the middle 80% of its filled states, over all its element's atoms, and its marks are the means around their 10% and 90% points. Its count includes its share of the bonds, so a formally empty shell has one too.", "Energies are from the Fermi level, and states are counted down to −12 eV, or −17 for Bi 6s, Bi 6p and Se 4p. A shell may have gaps between its marks, so its centre is a mean and needn't be a level. Weight in a distant band can pull a mark far out, and the centre too.", "Densities of states are of both spins, and are converged to about 5%, except beside narrow peaks and in dips. Those at the Fermi level are averaged over about 0.1 eV, so beside a steep edge they take in its tail.", "The rest of the states lies in shells that aren't named, such as most elements' outer s, or in no orbital, as between the atoms. Most metals' empty p shells aren't projected on, so their neighbours' counts and shares take in part of that weight.", "These states are calculated without spin–orbit coupling, which would split Bi 6p and Se 4p.", "The remaining notes are on the crystal's structure and ground state.", "Without a U, r²SCAN+rVV10 can turn an insulating sulfide or selenide with moments into a metal, as r²SCAN did GaV₄S₈ in our tests, though most such metals had no gap in HSE06 either.", "r²SCAN+rVV10 can give a metal moments that are too large, or that the real one lacks, and can choose the wrong order."], "caution": "The crystal's structure or ground state is in some doubt; see the notes after the results.", "values": {"filled_shells": {"Bi 6s": {"electrons_per_atom": 1.9, "centre_eV": -11.1, "lower_mark_eV": -14.6, "upper_mark_eV": -4.4}, "Bi 6p": {"electrons_per_atom": 2.3, "centre_eV": null, "lower_mark_eV": null, "upper_mark_eV": -1.4}, "Mn 3d": {"electrons_per_atom": 5.3, "centre_eV": -3.68, "lower_mark_eV": -4.9, "upper_mark_eV": -2.0}, "Se 4p": {"electrons_per_atom": 4.6, "centre_eV": -3.2, "lower_mark_eV": -5.3, "upper_mark_eV": -1.1}}, "states_at_the_fermi_level_per_eV_per_atom": 0.3, "mean_states_per_eV_per_atom_in_ranges_from_the_fermi_level": {"−1.5 to 0 eV": 0.38, "−0.3 to 0 eV": 0.26, "0 to 0.3 eV": 0.37, "0 to 1.5 eV": 0.54}, "shares_at_the_fermi_level_percent": {"Se 4p": 68, "Mn 3d": 26, "Bi 6p": 2, "the rest": 4}, "states_at_the_fermi_level_per_eV_per_atom_of_its_element": {"Bi 6s": 0.018, "Bi 6p": 0.072, "Mn 3d": 0.26, "Se 4p": 0.33}}, "structure": {"cell": {"a": 7.352, "c": 20.124}, "sites": [["Bi", "3a", 0, 0, 0], ["Mn", "3b", 0, 0, 0.5], ["Mn", "9d", 0.5, 0, 0.5], ["Se", "6c", 0, 0, 0.2346], ["Se", "18h", 0.1682, 0.8318, 0.0952]], "relaxed_in": "r²SCAN+rVV10", "starting_structure": "a calculated one from the Alexandria database"}, "ground_state": {"method": "r²SCAN+rVV10", "program": "our DFT code", "energy_above_hull_meV_per_atom": 66, "magnetic_order": "ferromagnetic"}, "notes_on_the_results": {"notes": ["Part of Bi 6p lies far down, among the s bands, which pull its lower mark down to −12.9 eV, and can pull its centre too, which comes out at −5.08 eV, so neither is given as a value.", "Within 1.5 eV of the Fermi level the density of states, per eV and atom and averaged over about 0.1 eV, is highest (0.89) at +1.30 eV. Within 1.5 eV of the Fermi level it is lowest (0.23) at −0.30 eV.", "The remaining notes are on the crystal's structure and ground state.", "The Mn ions lie on a symmetry axis and, by a rough count from the net moment, may have their d level partly filled, and no run started from a Jahn–Teller distortion that alternates from ion to ion. So r²SCAN+rVV10 could have missed a gap that needs such a distortion, or an order of the orbitals or charges."]}, "run_times": {"this_property": ["Our DFT code, r²SCAN+rVV10 single point with density of states (13 atoms, 6×6×6 k-mesh, 11×11×11 k-mesh for the density of states, spin-polarised): 55 s on 16 vCPUs (AMD EPYC)."]}}